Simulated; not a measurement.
{"material": "amorphous Ta₅₁Al₃₁Zr₁₈ oxide", "nominal_atomic_percent": {"Al": 10.0, "O": 67.74, "Ta": 16.45, "Zr": 5.81}, "how_its_cells_were_made": "The learned potential PET-MAD-S 1.6 cooled 6 melts of about 99 atoms (starting temperature 3900 to 4400 K) at 87 to 97 K/ps, with its pressure corrected to DFT's, to 45% of their starting temperature, and then to 300 K in a few ps. VASP, in r²SCAN+rVV10 without spin, then relaxed each glass's atoms and volume at 0 K. Springs kept the hot anions from pairing. So fast a quench leaves more disorder than a real glass has, and the composition may really crystallise or unmix.", "cell": "Number 6 of 6. One cell's values scatter about the glass's.", "atoms_in_the_cell": {"Al": 10, "O": 67, "Ta": 16, "Zr": 6}, "structure": {"method": "A learned potential's quench, last relaxed in r²SCAN+rVV10 by our DFT code.", "cubic_cell_side_angstrom": 10.722, "positions_angstrom": {"Al": [[3.36, 0.48, 1.92], [5.65, 8.76, 2.62], [6.47, 3.71, 9.37], [8.61, 9.41, 3.41], [2.24, 0.22, 9.76], [9.36, 4.86, 7.51], [1.68, 5.92, 3.81], [4.91, 10.43, 10.16], [5.9, 0.44, 3.8], [10.13, 7.06, 9.3]], "O": [[3.5, 6.57, 6.98], [5.95, 5.37, 10.02], [9.82, 8.71, 9.89], [1.03, 7.74, 7.0], [10.64, 5.75, 8.19], [1.22, 10.3, 8.48], [8.44, 2.07, 6.82], [8.4, 10.37, 0.16], [2.61, 5.12, 9.43], [7.08, 1.08, 4.96], [1.1, 4.19, 0.67], [7.78, 3.74, 4.69], [0.79, 0.23, 0.35], [0.22, 2.58, 8.17], [3.26, 2.22, 2.24], [3.89, 0.15, 8.79], [6.24, 9.37, 9.66], [8.01, 1.78, 2.25], [2.66, 2.1, 7.32], [5.74, 0.72, 0.61], [7.23, 1.99, 9.36], [0.71, 6.14, 2.37], [2.1, 10.67, 3.09], [0.92, 9.45, 4.77], [10.01, 10.25, 2.54], [4.86, 7.87, 3.92], [6.96, 3.34, 0.55], [9.47, 6.5, 3.94], [9.19, 0.04, 4.63], [8.45, 7.5, 8.39], [10.04, 3.78, 6.27], [9.31, 4.3, 2.71], [3.34, 10.37, 0.37], [0.72, 4.75, 4.74], [4.53, 10.17, 2.72], [3.21, 5.04, 3.77], [5.24, 4.5, 2.29], [7.22, 9.4, 7.21], [6.09, 6.93, 6.23], [8.68, 5.87, 6.24], [2.18, 2.03, 10.12], [0.34, 2.0, 2.9], [9.95, 6.23, 0.16], [9.56, 2.13, 10.65], [5.83, 7.77, 1.25], [0.52, 1.15, 5.8], [5.65, 2.19, 3.27], [1.1, 8.29, 1.1], [2.5, 7.3, 4.55], [4.81, 10.42, 5.08], [6.39, 3.85, 7.49], [5.34, 4.45, 4.95], [2.78, 9.92, 6.3], [4.63, 3.15, 9.23], [9.02, 8.16, 2.0], [1.33, 7.25, 9.5], [6.96, 9.9, 3.01], [2.01, 4.41, 7.19], [8.78, 0.27, 8.43], [9.68, 9.59, 6.72], [7.46, 5.73, 1.82], [3.6, 6.25, 0.98], [2.34, 2.75, 4.71], [6.16, 1.11, 7.13], [8.54, 4.06, 8.81], [8.08, 8.38, 4.8], [4.59, 2.31, 5.53]], "Ta": [[0.84, 9.57, 6.8], [6.43, 2.89, 5.96], [7.74, 7.62, 6.42], [9.48, 4.78, 4.6], [1.17, 2.98, 6.16], [8.15, 0.26, 6.36], [0.32, 0.44, 3.96], [9.33, 6.25, 1.96], [5.48, 5.93, 0.98], [7.48, 1.38, 0.51], [8.02, 9.37, 9.16], [2.88, 3.28, 8.88], [1.92, 6.25, 7.91], [10.48, 9.44, 0.84], [9.2, 2.23, 8.75], [3.99, 3.24, 3.74]], "Zr": [[1.69, 6.16, 0.53], [4.41, 6.29, 5.15], [4.24, 0.67, 6.8], [7.16, 3.62, 2.55], [0.62, 2.39, 0.94], [3.12, 9.29, 4.37]]}}, "density": {"method": "The volume that VASP's r²SCAN+rVV10 gave after the learned potential's quench.", "known_error": "It was 4% from the measured density (root mean square) in 45 oxide glasses and dense films.", "g_per_cm3": 6.44}, "thermal_conductivity": {"method": "Calculated by the harmonic theory of Allen and Feldman, in r²SCAN+rVV10 without spin, by our plane-wave PAW DFT code. That relaxed the cell's atoms again at its volume, to 0.003 eV/Å, and found its force constants by perturbation theory, at 500 eV and Γ. They were interpolated to 4×4×4 wavevectors, with the long-ranged forces of the Born charges. A mode's diffusivity sums its couplings to the others by the heat flux, and we gave that sum's delta function a Gaussian's standard deviation of 1.2 meV, which is four spacings of the lower half of the modes. The modes have Bose–Einstein statistics, and the structure is frozen at every temperature. Anharmonicity, the long free paths of sound waves, any electrons' heat and a film's interfaces are left out.", "known_error": "It usually reads low, and it failed its check on films. For about 55 bulk oxide glasses at room temperature, it gave a median 0.8 of the measured value, and 0.65 to 1.1 for eight in ten. About a quarter of those were measured as diffusivities, which we multiplied by our own heat capacities. For 19 oxide and nitride films the median was 0.8 too, but that range was 0.5 to 1.6, and it predicted the changes between one laboratory's films no better than assuming none. In–Zn and In–Ga–Zn oxides read 0.45 to 0.75, and no oxide of Hf or Zr could be checked. Other temperatures are nearly unchecked, and the cold values can be much lower still, as Si₃N₄'s was at 100 K.", "at_300_k_w_per_m_k": 0.814, "along_x_y_and_z_at_300_k_w_per_m_k": [0.864, 0.776, 0.801], "by_temperature_w_per_m_k": {"100 K": 0.368, "150 K": 0.527, "200 K": 0.65, "250 K": 0.744, "300 K": 0.814, "400 K": 0.905, "500 K": 0.959, "600 K": 0.992}}, "dielectric_response": {"method": "Perturbation theory in r²SCAN+rVV10 by our DFT code, on a shifted 2×2×2 mesh, with the ions' part from the harmonic modes at Γ. One soft mode can dominate that part in a cell.", "known_error": "These weren't themselves checked against measurements. In 356 oxide cells both constants were a median 2% above those of a method in VASP, whose static constant erred by about 25% against measured oxides. That one was 1.6 to 1.8 times too high for five of nine films with much La or Zr, and only 0.4 to 0.6 of the four highest measured constants, those of Nb₂O₅, SrTa₂O₆, LaLuO₃ and a bismuth borate.", "electronic_dielectric_constant": 4.04, "static_dielectric_constant": 14.8, "mean_born_charges_e": {"Al": 3.2, "O": -2.27, "Ta": 5.63, "Zr": 5.0}}, "run_times": ["r²SCAN+rVV10 relaxation, perturbation theory with a field and Allen–Feldman sums in our DFT code (99 atoms): 487 s on 16 vCPUs (AMD EPYC)."]}